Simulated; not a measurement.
{"formula": "Zr5Pb3Se", "space_group": "P6_3/mcm", "property": "surface energy and work function", "of": {"face": "(0 0 0 1)", "termination": "half a plane of Zr2Se, with Zr3Pb3 at 1.53 Å beneath it as cut"}, "method": {"name": "r²SCAN on a slab", "program": "dft", "known_error": "In our r²SCAN tests, work functions were 0.2 eV too low on average and up to 0.7 (37 faces of 16 crystals), and five elements' mean surface energies within 21% of measurement; compounds' are untested."}, "notes": ["The surface stress is rough: in our test on one face of a metal, it went from 0.8 to 1.9 N/m with the mesh and the thickness.", "The cut leaves half of one plane on each side, and a face that ends in a whole plane can have very different values.", "The cut breaks 18.2 Zr–Pb (3.08 to 3.27 Å), 12.2 Zr–Zr (3.06 to 3.61 Å) and 4.6 Zr–Se (2.74 Å) bonds per nm², besides 4.6 Pb–Pb (3.57 Å) and 1.5 Se–Se (3.06 Å) contacts, for the two new faces together.", "The slab is bare and stoichiometric. A learned potential (PET-OMat) chose its cut and starting positions, from which r²SCAN relaxed it. A reconstruction may have been missed, and no other thickness was tried.", "The values leave out spin–orbit coupling."], "values": {"surface_energy_J_per_m2": 1.26, "work_function_eV": 3.52, "tensile_surface_stress_averaged_over_directions_N_per_m": 1.1, "outer_atoms_move_out_from_slab_middle_A": {"Zr": -0.34, "Se": 0.12}}, "structure": {"cell": {"a": 8.714, "c": 6.119}, "sites": [["Zr", "4d", "1/3", "2/3", 0], ["Zr", "6g", 0.261, 0, 0.25], ["Pb", "6g", 0.605, 0, 0.25], ["Se", "2b", 0, 0, 0]], "relaxed_in": "r²SCAN", "starting_structure": "a calculated one from the Open Quantum Materials Database", "slab": {"atoms": 72, "thickness_A": 12.2, "surface_cell": {"a": 8.71, "b": 15.09, "gamma": 90.0}}}, "ground_state": {"method": "r²SCAN", "program": "dft", "energy_above_hull_meV_per_atom": 0, "magnetic_order": "none"}, "notes_on_the_results": {"notes": ["Another cut of this face gives 1.32 J/m², as the mean of its two sides."]}, "run_times": {"this_property": ["The learned potential PET-OMat, first guess at the structure, which DFT may not use (18 atoms): 12 s on 4 vCPUs (Intel Xeon).", "The learned potential PET-OMat, screening and relaxations of candidate slabs, 4 runs: from 47 s (at most 112 atoms, 1 face) to 3.4 min (at most 112 atoms, 11 faces) on 16 vCPUs, summing to 6.0 min.", "r²SCAN relaxation in a fixed cell, 5 runs (cell with vacuum): from 32 s (36 atoms, 25 k-points, 4 steps) to 2.4 min (90 atoms, 12 k-points, 6 steps) on 16 vCPUs (AMD EPYC), summing to 7.2 min.", "r²SCAN single point, 9 runs: from 16 s (18 atoms, 539 k-points) to 3.5 min (90 atoms, 24 k-points, cell with vacuum) on 16 vCPUs (AMD EPYC), summing to 12 min.", "Together these used 6.7 vCPU-hours.", "These runs were for 5 cuts of its faces together."]}}